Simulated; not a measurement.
{"formula": "Fe2Pd9Te", "space_group": "P4/mmm", "property": "magnetocrystalline anisotropy and orbital moments", "method": {"name": "r²SCAN with spin–orbit coupling, in the projected form, by second variation, summed by tetrahedra", "program": "dft", "known_error": "On 20 ferromagnetic metals in our tests, given their measured structures and orders, it had the measured easy direction for 16 and the anisotropy constant within a factor of two for 10, but another order can reverse its sign. r²SCAN has no unique form for spins that can tilt. On 60 random magnets with small cells, in the DFT code but with smearing, older PAW data and coarser k-meshes, the spin–orbit part in its multicollinear form, which we trust less, differed from the projected form's by a median of 21%, and had the other sign for 6. In the projected form, second variation came within 10% of self-consistent runs for 56 of the 58 of those that had both."}, "notes": ["These values belong to the calculated collinear order, which may well not be the real one, and another order would have others.", "The anisotropy is for 0 K, and includes the dipolar energy. We haven't tested the orbital moments against measurements.", "An element's sites are numbered as they come in the structure.", "The remaining notes are on the crystal's structure and ground state.", "r²SCAN can give a metal moments that are too large, or that the real one lacks, and can choose the wrong order."], "caution": "The crystal's structure or ground state is in some doubt; see the notes after the results.", "values": {"anisotropy_constant_MJ_per_m3": -1.36, "anisotropy_energy_meV_per_magnetic_atom": -0.78, "easy_plane_at_right_angles_to": "c", "direction_is_clear_of_the_k_point_error": true, "orbital_moments_μB": {"spins along c": {"Fe": 0.054, "Pd2": 0.039, "Pd3": 0.031, "Pd4": 0.028}, "spins along [110]": {"Fe": 0.062, "Pd2": 0.038, "Pd3": 0.034, "Pd4": 0.028}}}, "structure": {"cell": {"a": 3.921, "c": 11.861}, "sites": [["Fe", "2g", 0, 0, 0.3405], ["Pd", "1c", 0.5, 0.5, 0], ["Pd", "2e", 0, 0.5, 0.5], ["Pd", "2h", 0.5, 0.5, 0.3406], ["Pd", "4i", 0, 0.5, 0.1823], ["Te", "1a", 0, 0, 0]], "relaxed_in": "r²SCAN", "starting_structure": "a calculated one from the Alexandria database"}, "ground_state": {"method": "r²SCAN", "program": "dft", "energy_above_hull_meV_per_atom": 47, "magnetic_order": "antiferromagnetic", "kind_of_order_is_decided_in_this_method": false}, "notes_on_the_results": {"notes": ["In the calculated order, spins are parallel out to 7.84 Å, and opposed in all of the Fe–Fe pairs at 8.08 Å and in none at 8.71 Å. The real crystal's pattern can be another.", "Spin–orbit coupling is added to the collinear state by second variation. In r²SCAN the spin moments within atomic spheres are Fe ±3.60, Pd2 ±0.35, Pd3 ±0.33, Pd4 ±0.23 μB. The magnetic atoms are taken to be those of Fe.", "The spins lie in the plane at right angles to c. Along c they cost 0.78 meV per magnetic atom more, so K = −1.36 MJ/m³, to within about 0.07 from the k-points and how they are summed.", "In meV per magnetic atom, the energy along [110] less that along c is made of −0.58 from spin–orbit coupling in second variation with smearing, −0.08 from removing the smearing and −0.11 from the dipolar fields between the atoms (without a sample's shape). Half the change in each element's spin–orbit energy is Fe −0.19, Pd −0.22, Te −0.15. That splits what two elements cause together equally between them, and would add up to the first part if second order were exact.", "Orbital moments are means over a site's atoms, projected on orthogonalised (Löwdin) atomic orbitals, in second variation, and positive where parallel to the atom's spin.", "The dipolar part is summed over the spin density of the run without spin–orbit coupling. It leaves out each atom's field on itself, taking an atom to be all the points that lie nearest to it.", "In its projected form, r²SCAN sees the spin density only along the direction that is being tested, so a tilt of the spins away from that direction has no exchange field.", "The finest k-mesh has 784 points. The directions' energies are summed on it by tetrahedra, which have no smearing but converge more slowly with the k-mesh. The density, the spin and orbital moments and the elements' shares have a Gaussian smearing of 0.1 eV. The PAW data and the cutoff, of 561 eV, are the defaults of the DFT code.", "The remaining notes are on the crystal's structure and ground state.", "The magnetic order is undecided, since the lowest states are too close to rank with confidence."]}, "run_times": {"this_property": ["r²SCAN single point (24 atoms, 98 k-points, spin-polarised): 57 s on 8 vCPUs (Intel Xeon).", "NumPy and SciPy, dipolar sum over the spin density: 17 s on 8 vCPUs (Intel Xeon).", "r²SCAN single point with force-theorem magnetic anisotropy, continued from the converged state, 2 runs (24 atoms, 98 k-points, spin-polarised): 2.3 min and 8.5 min (784-point k-mesh for the non-self-consistent bands) on 8 vCPUs (Intel Xeon).", "Together these used 97 vCPU-minutes."]}}